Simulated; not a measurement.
{"formula": "HfAs", "space_group": "P6_3/mmc", "property": "Seebeck coefficient against doping and temperature", "of": {"carriers": "holes"}, "method": {"name": "Boltzmann equation at a constant relaxation time, on HSE06's bands with spin–orbit coupling, as our own script fitted them to its levels and r²SCAN's", "program": "The DFT code and BoltzTraP2 26.3.1", "known_error": "In our tests on five undoped semimetals at 300 K, it had the wrong sign in two, and missed the measured coefficients by 8 to 79 μV/K, while it gave another, Fe₂VAl, a false gap of about 1 eV. In later tests with the DFT code on ScAs and WSi₂, whose bands overlap by over 1 eV, it had the right signs, and missed their small coefficients by up to 7 μV/K. Our only test on a doped crystal whose bands overlap by over 0.1 eV in r²SCAN was Cu₃SbSe₄, which is really a semiconductor, and there it missed measured coefficients by up to 370 μV/K. Our checks add no k-points between the lines that a note describes, so a value can occasionally be off by several times what they show, above all where many bands cross near an edge, as in a supercell."}, "notes": ["Each mass is that of one parabolic band with as many holes and the same conductivity or Seebeck coefficient. Those are of the holes alone, and count the undoped crystal's own among them.", "The values without an axis are for grains of all orientations side by side.", "While one sign of carrier conducts, the coefficient depends on how the relaxation time changes with energy, and not on its length. The second set of values has scattering in proportion to the density of states, which in doped crystals missed measurements by more, nearly always falling short, and sometimes had the wrong sign. Among undoped semimetals it had the measured sign in CoSi, NbP, NbAs, TaAs and ScAs, but on r²SCAN's bands not in Fe₂VAl.", "Doping only moves the Fermi level in the static crystal's bands, which is crude at 10²¹ per cm³. Phonon drag and polarons are left out, and whether the crystal can be so doped or so heated isn't calculated."], "caution": "Some of these results are doubtful; see the notes after them.", "values": {"net_doping_per_cm3": [1e+18, 1e+19, 1e+20, 1e+21], "seebeck_coefficient_microvolt_per_K": {"300 K": [-21, -21, -21, 3], "600 K": [-28, -28, -26, 2], "900 K": [-29, -29, -26, 1]}, "seebeck_coefficient_with_scattering_by_density_of_states_microvolt_per_K": {"300 K": [-7, -7, -6, 6], "600 K": [-2, -2, -1, 11], "900 K": [1, 1, 3, 15]}, "seebeck_coefficient_by_axis_microvolt_per_K": {"a": {"300 K": [-18, -18, -17, 6], "600 K": [-23, -23, -21, 7], "900 K": [-22, -22, -20, 7]}, "c": {"300 K": [-35, -35, -36, -10], "600 K": [-50, -50, -49, -23], "900 K": [-58, -58, -56, -28]}}, "conductivity_over_relaxation_time_1e18_per_ohm_m_s": {"300 K": [140, 140, 140, 120], "600 K": [150, 150, 140, 130], "900 K": [160, 160, 160, 150]}, "conductivity_over_relaxation_time_by_axis_1e18_per_ohm_m_s": {"a": {"300 K": [170, 170, 170, 150], "600 K": [180, 180, 180, 170], "900 K": [190, 190, 190, 180]}, "c": {"300 K": [84, 83, 80, 56], "600 K": [86, 85, 83, 64], "900 K": [91, 91, 89, 74]}}, "undoped_seebeck_coefficient_microvolt_per_K": {"300 K": -21, "600 K": -28, "900 K": -29}, "undoped_seebeck_coefficient_with_scattering_by_density_of_states_microvolt_per_K": {"300 K": -7, "600 K": -2, "900 K": 1}, "undoped_seebeck_coefficient_by_axis_microvolt_per_K": {"a": {"300 K": -18, "600 K": -23, "900 K": -22}, "c": {"300 K": -35, "600 K": -50, "900 K": -58}}, "undoped_conductivity_over_relaxation_time_1e18_per_ohm_m_s": {"300 K": 140, "600 K": 150, "900 K": 160}, "undoped_conductivity_over_relaxation_time_by_axis_1e18_per_ohm_m_s": {"a": {"300 K": 170, "600 K": 180, "900 K": 190}, "c": {"300 K": 84, "600 K": 86, "900 K": 91}}, "undoped_carriers_of_each_sign_per_cm3": {"300 K": 6.5e+20, "600 K": 7.5e+20, "900 K": 8.8e+20}, "fermi_level_below_the_valence_band_top_eV": {"300 K": [0.56, 0.56, 0.57, 0.66], "600 K": [0.57, 0.57, 0.58, 0.67], "900 K": [0.57, 0.57, 0.58, 0.67]}, "conductivity_mass_in_electron_masses": {"300 K": [0.27, 0.27, 0.28, 0.33], "600 K": [0.29, 0.29, 0.29, 0.34], "900 K": [0.31, 0.32, 0.32, 0.36]}, "seebeck_mass_in_electron_masses": {"300 K": [0.55, 0.55, 0.58, 0.99], "600 K": [0.67, 0.67, 0.69, 0.97], "900 K": [0.76, 0.76, 0.78, 0.96]}, "highest_power_factor_over_relaxation_time_1e10_W_per_m_K2_s": {"300 K": 0.13, "600 K": 0.056, "900 K": null}, "doping_at_that_power_factor_per_cm3": {"300 K": 1e+21, "600 K": 1e+21, "900 K": null}, "seebeck_coefficient_at_that_power_factor_microvolt_per_K": {"300 K": 3, "600 K": 2, "900 K": null}, "overlap_of_these_bands_eV": 0.82}, "structure": {"cell": {"a": 3.793, "c": 12.684}, "sites": [["Hf", "4f", "1/3", "2/3", 0.6172], ["As", "2a", 0, 0, 0], ["As", "2c", "1/3", "2/3", 0.25]], "relaxed_in": "r²SCAN", "starting_structure": "a calculated one from the Materials Project"}, "ground_state": {"method": "r²SCAN", "program": "dft", "energy_above_hull_meV_per_atom": 0, "magnetic_order": "none"}, "notes_on_the_results": {"notes": ["The bands are r²SCAN's, corrected by a fit to HSE06's own levels at 52 k-points. Near the edges the fit misses a point that is left out of it by about 8 meV, on average.", "The bands have an overlap of 0.82 eV. A narrow gap or an overlap can change much with the method, and these results with it.", "The sums count the calculated bands' states within 1.2 eV of the band edges, with BoltzTraP2's limit on the Fermi function's argument (fd._FD_XMAX) set to 60. For the second set, our script finds the mean squared velocity at each energy in bins of 0.005 meV, on up to eight randomly shifted k-meshes.", "BoltzTraP2 interpolated the bands from 1,697 k-points that symmetry leaves distinct, and misses further points in and around the overlap by about 6 meV. The crystal's lattice planes lie up to 12.7 Å apart, so each k-point near a band edge was put on a line of 12 across the zone, at right angles to those planes. As a check, the sums were repeated with lines of half as many, and with a Fourier series that is smoother from one line to the next, and on a coarser mesh of the interpolated bands, each time with other random shifts. That changes the given tables of Seebeck coefficients and conductivities by 2% or less, with a coefficient's size taken as at least 86 μV/K and at most 500. Any that it changes by over 5%, or doesn't give, is null, as is an axis's coefficient wherever its conductivity is. So is any mass or power factor that rests on one, or itself changes by over 10%, or whose best doping isn't settled.", "If the real crystal has a gap, even HSE06 may leave it too narrow or closed, since the structure was relaxed without one, which can move the bonds that set it.", "The undoped crystal's own electrons and holes change the coefficient by 10 μV/K or more up to 10²¹ per cm³ at 300 K, up to 10²¹ at 600 K and up to 10²¹ at 900 K, and the second set's often at heavier doping and lower temperature too. Those values, of which some even have their sign reversed, hang on the overlap, and on giving electrons and holes the same relaxation time.", "The undoped values hang on the overlap, and the coefficient above all on the assumption that electrons and holes have the same relaxation time. At 900 K the two sets disagree even in its sign, so the bands alone don't settle it.", "The highest power factor is sought among the dopings of 10¹⁷ to 10²¹ per cm³ that give the coefficient the carriers' own sign, and leave the Fermi level within 0.5 eV of the overlap. At 300 and 600 K it is still rising at one of those limits. At 300 and 600 K its coefficient is under 100 μV/K in size, so the carriers' own conduction of heat would leave a poor thermoelectric.", "The remaining notes are on the crystal's structure and ground state.", "Only estimates put some other structures of this formula higher, so one may still be lower. They rest partly on a stored DFT result in the DFT code's r²SCAN+rVV10, shifted by a fit to the scale of the DFT code's r²SCAN, and partly on a structure that a learned potential relaxed, and DFT didn't."]}, "run_times": {"this_property": ["r²SCAN+SOC single point with band energies, 24 runs (8 atoms, 484 k-points): from 17 s (bands at 15 k-points) to 2.5 min (bands at 88 k-points) on 16 vCPUs, summing to 23 min.", "Gaussian-process model of a hybrid's correction to the bands, 4 runs: 2 to 3 s each on 4 vCPUs (AMD EPYC), summing to 10 s.", "HSE06+SOC single point with band energies, 7 runs (8 atoms, 50 k-points, bands at 6 k-points, light settings): 3.6 to 5.4 min each on 32 vCPUs (AMD EPYC), summing to 30 min.", "BoltzTraP2, band interpolation and Boltzmann transport, 4 runs (8 atoms, 14 bands): from 76 s to 2.3 min (both of those: 1,697 irreducible k-points) on 4 vCPUs (AMD EPYC), summing to 7.5 min.", "Together these used 23 vCPU-hours."]}}